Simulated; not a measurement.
{"formula": "MgWO4", "space_group": "P2/c", "property": "relaxed structure and ground state", "method": {"name": "vdW-DF-cx", "program": "VASP 6.6.1", "in_general": "The crystal is relaxed with density functional theory in VASP, a plane-wave PAW code, using vdW-DF-cx, a nonlocal van der Waals functional, with spin. DFT starts from a learned potential's guess (PET-MAD or PET-OMat) where that lies near the starting structure, and from the starting structure too where the guess goes far. A few collinear magnetic orders are tried wherever a moment survives, and the relaxation keeps the starting symmetry unless such an order lowers it. All this is at 0 K, for perfectly ordered crystals, without zero-point energy, spin–orbit coupling or a Hubbard U. VASP gives the energies, forces and stresses, and our own optimiser moves the atoms and the cell, with the stress corrected for the finite cutoff."}, "values": {"volume_Å3_per_atom": 11.02, "density_g_per_cm3": 6.84, "formation_energy_eV_per_atom": -2.544, "band_gap_eV": 3.35, "least_direct_gap_eV": 3.44, "magnetic_order": "none"}, "structure": {"cell": {"a": 4.702, "b": 5.697, "c": 4.936, "beta": 90.58}, "sites": [["Mg", "2e", 0, 0.1721, 0.25], ["W", "2f", 0.5, 0.6813, 0.25], ["O", "4g", 0.2428, 0.1224, 0.5999], ["O", "4g", 0.2837, 0.3936, 0.064]], "relaxed_in": "vdW-DF-cx", "starting_structure": "a measured one from the Crystallography Open Database", "before_relaxation": {"space_group": "P2/c", "cell": {"a": 4.695, "b": 5.683, "c": 4.937, "beta": 90.93}, "sites": [["Mg", "2e", 0, 0.175, 0.25], ["W", "2f", 0.5, 0.6818, 0.25], ["O", "4g", 0.245, 0.123, 0.599], ["O", "4g", 0.28, 0.394, 0.065]]}}, "measured": ["Measured at an unlisted temperature: a = 4.695 Å, b = 5.683 Å, c = 4.937 Å and β = 90.93° (Zeitschrift für Kristallographie 207, 193, 1993; COD 9013903). The relaxed volume is 0.4% larger. In the measured cell, the relaxed fractional coordinates put every atom within 0.02 Å of its measured place."], "notes_on_the_results": {"notes": ["Relaxed MgWO₄: space group P2/c, 12 atoms in the primitive cell, 11.02 Å³ per atom, 6.84 g/cm³", "Neighbours: Mg has 6 O (2 at 2.06, 2 at 2.08 and 2 at 2.16 Å) [MgO₆ octahedron, angles 78 to 104°]. W has 6 O (2 at 1.80, 2 at 1.91 and 2 at 2.13 Å) [WO₆ octahedron, uneven bonds, angles 75 to 103°]. O1 has 1 W at 1.80 Å and 2 Mg at 2.08 and 2.16 Å. O2 has 2 W at 1.91 and 2.13 Å and 1 Mg at 2.06 Å. The shortest Mg–Mg distance is 3.15 Å, W–W 3.22 Å and Mg–W 3.49 Å.", "Formation energy: −2.544 eV per atom, from hcp Mg (space group P6_3/mmc), bcc W (space group Im-3m) and O₂ molecules.", "Magnetism: no moments survive from a start with parallel spins.", "Band gap (vdW-DF-cx): 3.35 eV, indirect, from the zone-boundary point k = (0.5, 0, 0) to the zone-boundary point k = (0, 0.5, 0). The least direct gap is 3.44 eV, at the zone-boundary point k = (0, 0.5, 0). Here k is in the reciprocal axes of the conventional cell."]}, "run_times": {"this_calculation": ["VASP, vdW-DF-cx single point, 2 runs (12 atoms): 95 s (36 k-points, spin-polarised, light settings) and 1.9 min (144 k-points) on 16 vCPUs (AMD EPYC).", "The learned potential PET-OMat, finite-difference Hessian to precondition DFT's relaxation (12 atoms): 12 s on 4 vCPUs (AMD EPYC).", "VASP, vdW-DF-cx relaxation (12 atoms, 36 k-points, 4 steps): 3.6 min on 16 vCPUs (AMD EPYC).", "VASP, vdW-DF-cx single point with band energies (12 atoms, 72 k-points, bands at 188 k-points): 5.5 min on 16 vCPUs (Intel Xeon).", "Together these used 3.4 vCPU-hours."]}}